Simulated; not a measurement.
{"formula": "CaNiSc4O8", "space_group": "R3m", "property": "orbital make-up of the electronic states", "method": {"name": "r²SCAN+U (U = 2.4 eV on Ni), with Löwdin's projections of the states", "program": "our DFT code", "known_error": "In our tests on eleven compounds of Cr to Ni, VASP's U, which acts on other orbitals than our DFT code's, gave the d states 1 to 9 points more of the valence edge, in one made the lowest empty state another band's, and moved the d states' centre up by up to 0.4 eV and the anion's p down by up to 0.6 in the five where those were compared, while another choice of orbitals often changes a share by 10 to 60% of itself."}, "notes": ["Our DFT code projects the states on free atoms' orbitals, made orthogonal by Löwdin's method, and our own script averages over energy, so counts and shares are approximate.", "A shell's centre is the mean energy of the middle 80% of its filled states, over all its element's atoms, and its marks are the means around their 10% and 90% points. Its count includes its share of the bonds, so a formally empty shell has one too.", "What a shell has below the lowest energy that is counted, as in the 2s bands of N, O and F, is left out, so its count can be short.", "Energies are from the valence-band top, and states are counted down to −12 eV. A shell may have gaps between its marks, so its centre is a mean and needn't be a level. Weight in a distant band can pull a mark far out, and the centre too.", "The U lowers the filled states of the shell that it acts on and raises the empty ones, so these figures depend on its size.", "The shares of the highest filled and the lowest empty state are means over any states that are degenerate with them. Those within 0.3 eV can differ, since a flatter band nearby can outweigh that state.", "The rest of the states lies in shells that aren't named, such as most elements' outer s, or in no orbital, as between the atoms. Most metals' empty p shells aren't projected on, so their neighbours' counts and shares take in part of that weight.", "The empty d shell of Ca is projected on for the shares, and not for the counts.", "The d shells of Ca and Sc are wide enough to take in part of the neighbours' states, so their weight in the filled states can be too high.", "The remaining notes are on the crystal's structure and ground state.", "In our tests on oxides of divalent Mn or Ni, the gap in r²SCAN with a U was mostly too narrow, by up to 1.8 eV.", "r²SCAN+U can choose the wrong magnetic order, or give one to a crystal that really has none."], "structure": {"cell": {"a": 6.331, "c": 15.156}, "sites": [["Ca", "3a", 0, 0, 0], ["Ni", "3a", 0, 0, 0.3758], ["Sc", "3a", 0, 0, 0.7541], ["Sc", "9b", 0.1633, 0.8367, 0.2119], ["O", "3a", 0, 0, 0.1429], ["O", "3a", 0, 0, 0.6202], ["O", "9b", 0.159, 0.841, 0.4647], ["O", "9b", 0.188, 0.812, 0.9546]], "relaxed_in": "r²SCAN+U (U = 2.4 eV on Ni)", "starting_structure": "a calculated one from the Alexandria database"}, "values": {"filled_shells": {"Ni 3d": {"electrons_per_atom": 8.2, "centre_eV": -2.29, "lower_mark_eV": -4.5, "upper_mark_eV": -0.5}, "Sc 3d": {"electrons_per_atom": 1.2, "centre_eV": -2.63, "lower_mark_eV": -3.8, "upper_mark_eV": -1.3}, "O 2p": {"electrons_per_atom": 5.1, "centre_eV": -2.11, "lower_mark_eV": -3.6, "upper_mark_eV": -0.7}}, "shares_within_0.3_eV_of_the_valence_band_top_percent": {"O 2p": 72, "Ni 3d": 20, "Sc 3d": 3, "Ca 3d": 2, "the rest": 3}, "shares_within_0.3_eV_of_the_conduction_band_bottom_percent": {"Ni 3d": 61, "Sc 3d": 27, "O 2p": 7, "Ca 3d": 1, "the rest": 4}, "shares_of_the_highest_filled_state_percent": {"O 2p": 76, "Ni 3d": 18, "Sc 3d": 2, "the rest": 4}, "shares_of_the_lowest_empty_state_percent": {"Sc 3d": 84, "Ni 3d": 7, "O 2p": 4, "Ca 3d": 4, "the rest": 2}}, "ground_state": {"method": "r²SCAN+U", "program": "our DFT code", "energy_above_hull_meV_per_atom": 83, "magnetic_order": "antiferromagnetic"}, "run_times": {"this_property": ["Our DFT code, r²SCAN+U single point with density of states, 2 runs (28 atoms, 5×5×5 k-mesh, 11×11×11 k-mesh for the density of states, spin-polarised): 2.0 to 2.2 min each on 16 vCPUs (AMD EPYC).", "Of these, the runs added for the analysis of the shells (methods run: r²SCAN+U) used 33 vCPU-minutes.", "Of these, the runs added for the analysis of the band edges (methods run: r²SCAN+U) used 36 vCPU-minutes.", "A calculation may also rest on runs that weren't added for it."]}}